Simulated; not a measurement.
{"formula": "Na3As", "space_group": "P6_3/mmc", "property": "point defect", "of": {"defect": "Ca on Na's site", "site": ["Na", "4f", "1/3", "2/3", 0.5808]}, "method": {"name": "HSE06 supercell at one k-point, with the atoms held where r²SCAN left them after a search in PBEsol, and corrected for its size", "program": "VASP 6.6.1, with our DFT code for the band gap and the permittivities, and pydefect 0.10.1 for the correction"}, "notes": ["Charges from +1 to −1 were calculated, in a supercell of 48 atoms whose images lie 10.1 Å apart. There, at one mean-value k-point, away from Γ, VASP relaxed eleven defect structures with PBEsol, and then, with r²SCAN, the best at each charge that the defect held. A relaxation stops, often at its first step in the second functional, once it is predicted to gain under 4 meV more in the first or 8 meV in the second, and that gain is counted. One that runs out of steps may have up to 50 meV left. The size correction (after Kumagai and Oba) uses a static permittivity of 12.2 to 13.4 by axis. Of two sites it is on the one that is lowest at a charge of +1, by 0.13 eV in PBEsol. Its other charges were started only there, and on another site its levels may differ.", "Only the nearest neighbours are listed, so longer bonds may be left out.", "A shallow level's depth isn't the hybrid's own, since the model takes its mass and permittivity from the study in r²SCAN."], "caution": "Some of these results are doubtful; see the notes after them.", "values": {"host_band_gap_eV": 0.74, "stable_charges": [1, 0], "further_charges_may_be_stable": true, "transition_levels": [{"charges": "+1/0", "above_valence_band_eV": 0.74, "below_conduction_band_eV": 0.0, "kind": "shallow donor"}]}, "structure": {"cell": {"a": 5.04, "c": 8.976}, "sites": [["Na", "2b", 0, 0, 0.25], ["Na", "4f", "1/3", "2/3", 0.5808], ["As", "2c", "1/3", "2/3", 0.25]], "relaxed_in": "r²SCAN", "starting_structure": "a calculated one from the Materials Project"}, "ground_state": {"method": "r²SCAN", "program": "our DFT code", "energy_above_hull_meV_per_atom": 0, "magnetic_order": "none"}, "notes_on_the_results": {"notes": ["VASP then ran HSE06 on two of the defect's structures and on the perfect cell, with the atoms held. Those are the states that were stable in r²SCAN or might become so, and the hybrid hasn't tested any other charge. The valence-band top is the perfect cell's highest level, moved by r²SCAN's step from its k-point to the true top, and the gap of 0.7 eV is HSE06's by our DFT code.", "As the Fermi level rises through the gap, the defect's charge goes from +1 to 0. (+1/0) is shallow: no deeper state of its electron was found, and a hydrogen-like model with a calculated band mass of 0.12 free-electron masses binds it by under 0.01 eV. No negative state was found to be stable in the gap.", "Counting from the valence-band top, the study from r²SCAN's energies, in the same gap, has (+1/0) shallow, under 0.01 eV from the conduction-band bottom by a hydrogen-like model.", "At a charge of +1, it has 4 As at 2.95 to 3.14 Å and 7 Na at 3.13 to 3.45 Å, where Na had 4 As at 2.97 to 3.28 Å and 7 Na at 3.04 to 3.28 Å.", "At a charge of −1 the extra electrons spread widely from each of the search's usual starting structures that settled in PBEsol, whose conduction band lies too low. So four distorted starting structures were relaxed again at a k-point where that band lies 0.32 eV higher. None gave a settled structure with those electrons localised in the gap. A DX centre isn't ruled out.", "The remaining notes are on the crystal's structure and ground state.", "At its size, the gap in r²SCAN is typically 20 to 40% too narrow, by our tests, and can be under half the real one."], "on_the_method": {"known_error": "Twenty donors' levels were 0.13 eV from measured ones on average, but the eight deeper than 0.1 eV were 0.3 off and the worst 1.2."}}, "run_times": {"this_property": ["Our DFT code, r²SCAN single point (8 atoms, 75 k-points): 5 s on 4 vCPUs (Intel Xeon).", "Our DFT code, HSE06 single point with band energies (8 atoms, 81 k-points, bands at 1 k-point): 29 s on 16 vCPUs (Intel Xeon).", "Our DFT code, r²SCAN single point with band energies (8 atoms, 144 k-points, bands at 4 k-points): 8 s on 4 vCPUs (Intel Xeon).", "Our DFT code, r²SCAN DFPT Γ-point phonons, permittivity and Born charges with their ground state (8 atoms, 320 k-points, further k-points of its own for the field's response): 54 s on 16 vCPUs (Intel Xeon).", "pydefect, finite-size charge corrections, 11 runs: 2 to 3 s each on 4 vCPUs (AMD EPYC), summing to 28 s.", "Its runs, timed or not, include those on the perfect crystal, and the semilocal search for the defect's structures."]}}